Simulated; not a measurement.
{"formula": "C4H13Na5O16P2", "space_group": "C2/c", "property": "refractive index and optical absorption", "method": {"name": "r²SCAN+rVV10 by independent particles, moved to HSE06's gap, without excitons, local fields, phonons or spin–orbit coupling", "program": "dft", "known_error": "In our tests on 54 crystals with direct gaps over 1.2 eV, it missed the refractive index measured below the gap by 3% on average, while Abbe numbers were about a quarter too high, and absorption near the edge was often only half the measured."}, "notes": ["The onsets share the error of HSE06's gap. In our tests on 19 crystals other than halides to which it gave over 6 eV, HSE06 missed the measured gap, mostly an edge of absorption, by 0.65 eV on average, and was usually too narrow.", "Coordinates of k are in the reciprocal axes of the conventional cell.", "The remaining notes are on the crystal's structure and ground state.", "The gap in r²SCAN+rVV10 is typically 20 to 30% too narrow, by our tests."], "values": {"refractive_index_at_long_wavelengths": 1.51, "electronic_permittivity": 2.29, "refractive_index_at_589_nm": 1.52, "refractive_index_at_589_nm_by_polarisation": {"perpendicular to the bc plane": 1.47, "along c": 1.55, "along b": 1.55}, "birefringence_at_long_wavelengths": 0.077, "birefringence_at_589_nm": 0.081, "abbe_number": 73, "onset_of_direct_absorption_at_1_per_μm_eV": 7.11, "onset_above_band_gap_eV": 0.17, "onset_of_direct_absorption_at_10_per_μm_eV": 7.79, "direct_absorption_at_589_nm_per_μm": 0, "efficiency_of_an_ideal_solar_cell_0.5_μm_thick_by_direct_absorption_percent": 0.0}, "structure": {"cell": {"a": 6.864, "b": 17.675, "c": 12.978, "beta": 97.39}, "sites": [["Na", "4e", 0, 0.3277, 0.25], ["Na", "8f", 0.1123, 0.1554, 0.8561], ["Na", "8f", 0.1874, 0.4854, 0.6022], ["H", "4a", 0, 0, 0], ["H", "8f", 0.0245, 0.3833, 0.4419], ["H", "8f", 0.0111, 0.2984, 0.0271], ["H", "8f", 0.1087, 0.1335, 0.1394], ["H", "8f", 0.1676, 0.2246, 0.5899], ["H", "8f", 0.1484, 0.186, 0.479], ["H", "8f", 0.1315, 0.3687, 0.8518], ["C", "8f", 0.2436, 0.1204, 0.191], ["C", "8f", 0.2447, 0.3273, 0.7145], ["P", "8f", 0.2124, 0.0283, 0.6489], ["O", "8f", 0.0034, 0.023, 0.5872], ["O", "8f", 0.0736, 0.2096, 0.5301], ["O", "8f", 0.0633, 0.3399, 0.0725], ["O", "8f", 0.1336, 0.4748, 0.4245], ["O", "8f", 0.2248, 0.0935, 0.7237], ["O", "8f", 0.2338, 0.2574, 0.732], ["O", "8f", 0.2481, 0.3567, 0.6265], ["O", "8f", 0.2425, 0.0441, 0.2251]], "relaxed_in": "r²SCAN+rVV10", "starting_structure": "a measured one from the Crystallography Open Database"}, "ground_state": {"method": "r²SCAN+rVV10", "program": "dft", "energy_above_hull_meV_per_atom": 75, "magnetic_order": "none"}, "notes_on_the_results": {"notes": ["Every transition is moved up by 1.33 eV, which makes the least direct gap 6.96 eV, as in HSE06. The band gap in HSE06 is 6.94 eV, and without phonons nothing is absorbed between the two.", "The transition across r²SCAN+rVV10's least direct gap, at the zone-boundary point k = (0, 1, 0), is forbidden or nearly so: its Kane energy 2|p|²/m is under 0.01 eV. The first transition at that point whose mean Kane energy is 1 eV or more lies 0.81 eV higher.", "Some polarisation reaches 1 per μm at 7.08 eV, and at 7.27 eV all of them do, a spread of 0.19 eV. The first polarisation lies along c and the last along b, 90° apart.", "Up to 14 eV, the mean ε₂, smoothed by 0.1 eV, has a peak of 1.3 at 8.8 eV."]}, "run_times": {"this_property": ["HSE06 single point with band energies (80 atoms, 12 k-points, bands at 4 k-points): 56 s on 32 vCPUs (AMD EPYC).", "r²SCAN+rVV10 single point with independent-particle optics (80 atoms, 24 k-points, 12-point k-mesh for the optics, 382 bands, k·p interpolation between the k-points): 92 s on 16 vCPUs (AMD EPYC).", "r²SCAN+rVV10 single point with independent-particle optics (80 atoms, 24 k-points, 1 k-point for the optics, 138 empty bands): 52 s on 16 vCPUs (AMD EPYC).", "Together these used 68 vCPU-minutes."]}}